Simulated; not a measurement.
{"film": "Mo", "face": "Mo(110)", "precursor": "Mo(CO)6", "co_reactants": ["HCOOH"], "about": "A calculated cycle of thermal atomic layer deposition (ALD), in growth on one face of the film itself, so it says nothing of nucleation on another material. Its values are calculated, and use a measurement only where they say so. The precursor and the process may never have been tried, and volatility wasn't calculated. * marks an adsorbed species, (g) a gas and (s) a solid. Formulas show which atoms are joined, and no multiple bonds.", "caveat": "In rev-vdW-DF2's tests of this slab with Cl, CO and an adatom, a finer k-mesh than the energies' moved an energy of adsorption by up to 0.03 eV (1.5%), a wider cell (where the site was the same) by 0.02 eV (0.8%), and more held layers by 0.02 eV (0.9%), where the percentages are of those energies' mean size.", "series": ["Thermal ALD on Mo(110) with HCOOH, in which the metal's precursor changes", "Thermal ALD on Mo(110) from Mo(CO)6, in which the co-reactant changes", "Thermal ALD from Mo(CO)6 and HCOOH, in which the film or its face changes"], "conditions": "Mo(CO)6 at 10 Pa for 2 s, then HCOOH at 100 Pa for 10 s, each followed by 5 s in vacuum.", "method": {"slab": "The slab was cut from the crystal at rev-vdW-DF2's lattice (a = 3.149 Å), and is 6.7 Å thick, with its lowest 50% of atoms held.", "dft": "Plane-wave PAW DFT in our DFT code. Each adsorbed fragment and each step was calculated alone on a slab about 11 to 14 Å wide. Learned potentials proposed poses and paths, and rev-vdW-DF2 gave the structures and the adsorbates' harmonic vibrations. r²SCAN+rVV10, optB88-vdW and RPBE are single points on those. optB88-vdW is close kin to rev-vdW-DF2, so their agreement shows little. RPBE has no dispersion, and can leave a molecule unbound on those structures, which acts as a false barrier to its landing, so its kinetics means little for bulky precursors.", "network": "The steps were listed by rule: the loss of each ligand, the scissions of small fragments, chosen transfers of H and of ligands, and the ways to volatile products. A step outside that list may be faster. A metal complex or silane that any of our cycles doses is taken only in the pose in which it lands, even where a step makes it on the face. Some have a form that is lower by 0.2 to about 2 eV, so such a step can be far too slow. No step here joins C* to C2*, which can matter. ", "rates": "Harmonic transition-state theory, on the adsorbates' own modes less a saddle's lowest, with those under 50 cm⁻¹ raised to that, and ideal gases with their full entropy. There's no tunnelling, and equivalent paths count once. Diffusion and a molecule's landing in its adsorbed state are assumed to have no barrier. An atom joins or leaves a solid, with no barrier, as a bare adatom. On a flat face a lone one usually lies well above the solid, so the last ligand may leave more easily at a real step or island. A metal atom can also do so with one of the face's O, as at a kink, and in a further run with one halogen. Either can give etching, which may or may not be real. Where DFT's layers of a compound film's own elements, or of Al or Zn, gather into islands, atoms also pass straight between those and the solids, which can speed etching as well as growth, though a step's values are a lone adatom's. Other atoms first have to leave theirs.", "simulation": "Our own mean-field rate equations, with 15 sites a nm² and nothing fitted to measurements, ran from the clean face for up to 100 cycles. Residues can go on building up for thousands, so even a growth that isn't marked as still changing may later fall, or stop. By-products never return, one with a metal, Si or B but no C or H leaves no faster than its vapour pressure in that functional allows (where it isn't also a reactant, and the calculated solids and 100 Pa of O2 can make it up; RPBE's is often many powers of ten above the others', and can give false etching), and the face keeps its structure. In a cycle, residues stay on top and block the face, and a solid that their chemical potentials favour is only noted. The precursor was also run by itself, on the steps that all its cycles on this face share, and once more with its metal's carbides, nitrides, oxides and phosphides free to grow and one atomic layer of the film within reach. Any carbon of its own can also become graphite, with no barrier, in a third such run, and in no other. In those three its own O, and its N except on a nitride, are crowded as its other fragments are. No other solid has a surface of its own, so the model can miss the growth of an oxide that ends a real window. The cycles ended sooner only where they repeated exactly, or were very slow to integrate. Any others are marked as still changing if their deposit varied by over 5% plus 0.005 atoms a nm² in the last 30, unless they swing. A swing's mean can depend on the time steps. Bare foreign adatoms that are under 1e-20 a site name no solid, unless the face also holds islands of them, or bare carbon chains.", "crowding": "A fragment's binding weakens as in DFT's layers of it, or of one with the same two or more atoms other than H, and steeply beyond the densest, which a small cell can make too sharp for a large ligand. Any other, and NH3, is raised by the layer's spreading pressure times its van der Waals footprint, and if it's volatile by at most its binding. Any attraction in DFT's layers is left out, unless single atoms gather into islands. A gas with a calculated vapour pressure counts as volatile above 1e-4 Pa, a sharp switch that can itself start or stop the growth. Only this cycle's own layers lend their curves, so another cycle on this face may crowd the same fragment differently. A molecule that may lie on top of the layer takes almost no room, so one that evaporates slowly can pile up past a layer. A metal complex's saddle is raised as its reactants are, and any other by the mean of its two sides. There are no hydrogen bonds between unlike species, so NH3 and H2O are hindered too much. In 5678 of our rev-vdW-DF2 calculations of a fragment or a saddle in a layer of another, made after this rule was chosen, the mean rise was 0.52 eV, and 0.80 eV by this rule, whose mean error was 0.50 eV (77% of the rises' mean size). 40% of those layers were of O, CO, Cl or F, and 75% on pure metals. A full layer can jam, since a step's products need their whole size in it, which can give a false lack of growth. Growth can be very sensitive to those sizes: making one residue 7% smaller cut one cycle's a hundredfold, and giving fragments that differ only in H their own sizes, in place of one, moved some onsets by over 200 K, in several functionals alike. The model also assumes that H crowds only H, that bare metal atoms crowd only each other, that a co-reactant's own O, N, halogen, Si, B, Al or Zn species crowd only each other (but for O beside a halide or oxide precursor), and that all the rest crowd each other. In DFT's layers those groups do crowd each other. The assumption stands in for a real layer's defects and for reactions on top of it, so the groups' amounts can add up to more than a real face holds. One further run has a single group."}, "checks_against_measurements": ["This model missed our pass mark against published processes (70% of each outcome right, and temperatures within 50 K, better than guessing their median and 75% in order). So did an earlier version, whose cases guided its changes. It ran at its own doses, on flat faces, and is fitted to no case, but wasn't built blind to any. Growth counted, self-limited or not, at any temperature that the paper tried, unless one foreign solid stayed favoured. The figures are rev-vdW-DF2's. Its new cases are too few for a pass. Of 6 processes that grew the metal, it grew it in 3, but all of those are just old cases with one more dose. In 6 that grew an oxide or a nitride, it grew no metal, but nothing else either. For 7 precursors, its temperatures of decomposition were a mean 219 K from the published ones (42% of the absolute temperature; +162 K with its sign), or 120 K (23%; +40 K) if their carbon can become graphite, against 85 K for guessing their median. Many of the published ones are only upper bounds, and one is disputed. On the old cases, which are no test of the changes, it grew the metal in 19 of the 24 that did (RPBE in 4, and rev-vdW-DF2 in 2 if every adsorbate crowds every other), and wrongly in 3 of the 11 that didn't. It was off by 78 K (16%; +58 K) in 18 lowest reported temperatures of growth, against 47 K for guessing, and by 267 K (50%; +255 K) in 8 of decomposition, or 126 K (24%; +37 K) with graphite, against 86 K. Temperatures outside 50 to 650 °C count as those ends, and without graphite 9 of the 15 precursors didn't decompose below 650 °C. Most of the processes that grew the metal burn the ligands of Ru, Rh or Ir, and none confirms the model's growth from a chloride, or of a silicide or an aluminide.", "Against the tabulated enthalpies of 26 whole reactions of 12 precursors (halides, carbonyls and RuO₄), for each molecule of precursor, the mean absolute error was 1.57 eV (47% of the mean size) in rev-vdW-DF2, 1.59 (47%) in r²SCAN+rVV10, 1.94 (57%) in optB88-vdW and 1.76 (52%) in RPBE. Every one was too far uphill in every method, so the methods' spread doesn't show this error. VASP repeated three of them in all but RPBE, and was a further 0.05 to 0.36 eV uphill (2% to 13% of the error). In rev-vdW-DF2, 93 differences between them of over 0.3 eV (5.1 on average) were 15% off, and 95% had the right sign. So rev-vdW-DF2 missed our pass mark (0.5 eV and 15%). For 3 that burn two precursors' ligands, the mean absolute error was 5.53 eV (8.9% of the mean size) in rev-vdW-DF2, 4.46 (7.1%) in r²SCAN+rVV10, 5.67 (9.1%) in optB88-vdW and 4.88 (7.8%) in RPBE. So rev-vdW-DF2 missed our pass mark (the same).", "Against 15 barriers of small molecules on Ru, Rh, Ir and NiAl, derived from measurements (three are those of functionals that match molecular beams, one of them RPBE), the mean absolute error was 0.41 eV (46% of the mean size) in rev-vdW-DF2, 0.50 (55%) in r²SCAN+rVV10, 0.35 (39%) in optB88-vdW and 0.16 (18%) in RPBE. On average rev-vdW-DF2 put the 7 from the gas 0.56 eV (77%) too low, the 5 splittings on the surface 0.29 eV (31%) too low and the 3 recombinations 0.28 eV (22%) too high. In rev-vdW-DF2, 29 differences between them of over 0.2 eV (0.87 on average) were 58% off, and 86% had the right sign. So rev-vdW-DF2 missed our pass mark (0.2 eV and 25%, with differences under 50% off and 85% right in sign). RPBE met it. Trends between faces are barely tested. No measured case had a halogen, a precursor or a large ligand, or was on Mo or a silicide.", "Against 9 binding energies of H, O and small molecules on Ru, Rh and Ir, derived from measurements, the mean absolute error was 0.33 eV (29% of the mean size) in rev-vdW-DF2, 0.49 (43%) in r²SCAN+rVV10, 0.33 (29%) in optB88-vdW and 0.29 (25%) in RPBE. In rev-vdW-DF2, all of them were too strong. RPBE's error is mostly that of NH₃ and two alkanes, which it binds too weakly or not at all. In rev-vdW-DF2, 7 differences between them of over 0.2 eV (0.61 on average) were 25% off, and 100% had the right sign. So rev-vdW-DF2 missed our pass mark (0.2 eV and 25%, with differences under 50% off and 85% right in sign). Trends between faces are barely tested. No measured case had a halogen, a precursor or a large ligand, or was on Mo or a compound."], "this_network": {"fragments": 41, "steps": {"with a saddle": 65, "with an estimated top": 2}, "layers": 11}, "how_steps_are_given": "Each functional's list is the reaction energy and the barrier (electronic, in eV), and log10 of the rate constant per second at 200, 300 and 400 °C. All are for the bare face, and count from reactants that lie apart, so crowding changes them. A rate is the constant times each reactant's coverage, and a landing's is for one site at its dose's pressure. The bonds and the prefactor are rev-vdW-DF2's, and the prefactor goes with the electronic barrier at 300 °C. The lists of fastest steps rank only scissions, chosen transfers and desorption, and not additions or most other reverse steps, which may be faster.", "cycle": {"simulation": "rev-vdW-DF2's at 125 °C", "outcome": "unlimited growth, with solid C favoured", "its last cycle's balance for each Mo atom, to two figures, without traces but with side reactions, which an endless supply of gas can make huge": "Mo(CO)6(g) + 610000 HCOOH(g) → Mo(s) + 610000 CO2(g) + 6.1 CO(g) + 610000 H2(g) + 0.068 H2O(g)", "route": "One closed route along that cycle's net flows, for one unit of Mo. Others run beside it, so its net reaction needn't be the balance. On balance this route takes up no HCOOH.", "net": {"reaction": "Mo(CO)6(g) → Mo(s) + 6 CO(g)", "electronic energy, and free energy at 200, 300 and 400 °C with each gas at 1 bar, in eV": {"rev-vdW-DF2": [5.08, 1.32, 0.61, -0.1], "r²SCAN+rVV10": [5.26, 1.5, 0.79, 0.09], "optB88-vdW": [5.06, 1.31, 0.59, -0.11], "RPBE": [4.55, 0.79, 0.07, -0.63]}, "agreement": "The functionals agree on the sign at 300 °C, where they differ by up to 0.72 eV, or 140% of its mean size.", "by_other_methods": {"about": "Enthalpy at 298 K, partly from measurement. The gases and the solid's free atoms are in each method, in Gaussians, with rev-vdW-DF2's vibrations. The atoms condense by their elements' measured enthalpies of sublimation (CRC Handbook, 2000), and a compound forms from its elements in rev-vdW-DF2. It has no spin–orbit coupling, whose lowering of a heavy atom would put deposition further downhill. No rate or simulation uses it. Against the tabulated enthalpies of 12 reductions of gaseous halides and oxides by H₂, the mean absolute error was 0.46 eV (20% of the mean size) in ωB97M-V, 0.55 (23%) in ωB97M(2) and 0.35 (15%) in CCSD(T). So ωB97M-V missed our pass mark (0.5 eV and 15%). On the 26 reactions by which the slabs' methods were checked, the mean absolute error was 0.72 eV (21% of the mean size) in ωB97M-V, 0.85 (25%) in ωB97M(2) and 0.32 (9.4%) in CCSD(T). On the 3 that burn ligands, the mean absolute error was 1.68 eV (2.7% of the mean size) in ωB97M-V, 1.68 (2.7%) in ωB97M(2) and 0.32 (2.1%) in CCSD(T) (on the 1 that gave a value). No scored case had Rh or Ir.", "enthalpy_at_25_°C_eV": {"CCSD(T)": 2.57, "ωB97M-V": 2.15, "ωB97M(2)": 3.05}}}, "doses": [{"dose": "Mo(CO)6", "sum": "Mo(CO)6(g) → Mo(s) + 6 CO(g)", "steps": [{"step": "Mo(CO)6(g) → Mo(CO)6*", "rev-vdW-DF2": [-4.69, 0.0, 3.7, 3.7, 3.6], "r²SCAN+rVV10": [-5.26, 0.0, 3.7, 3.7, 3.6], "optB88-vdW": [-4.4, 0.0, 3.7, 3.7, 3.6], "RPBE": [-2.05, 0.0, 3.7, 3.7, 3.6]}, {"step": "Mo(CO)6* → Mo(CO)5* + CO*", "rev-vdW-DF2": [-1.43, 0.08, 11.8, 12.0, 12.1], "r²SCAN+rVV10": [-1.57, 0.11, 11.6, 11.8, 11.9], "optB88-vdW": [-1.34, 0.03, 12.4, 12.5, 12.5], "RPBE": [-1.26, 0.0, 13.0, 13.1, 13.1], "bonds_at_the_saddle": "Mo–C 2.73 Å", "log10_prefactor": 12.7}, {"step": "Mo(CO)5* → Mo(CO)4* + CO*", "rev-vdW-DF2": [-0.79, 0.39, 8.1, 8.9, 9.4], "r²SCAN+rVV10": [-1.03, 0.36, 8.5, 9.2, 9.7], "optB88-vdW": [-0.76, 0.36, 8.4, 9.1, 9.6], "RPBE": [-0.68, 0.33, 8.8, 9.5, 9.9], "bonds_at_the_saddle": "Mo–C 3.11 Å", "log10_prefactor": 12.3}, {"step": "Mo(CO)4* → Mo(CO)3* + CO*", "rev-vdW-DF2": [0.22, 0.37, 8.9, 9.6, 10.1], "r²SCAN+rVV10": [0.22, 0.4, 8.6, 9.3, 9.9], "optB88-vdW": [0.22, 0.32, 9.4, 10.0, 10.5], "RPBE": [0.12, 0.19, 10.8, 11.2, 11.4], "bonds_at_the_saddle": "Mo–C 3.47 Å", "log10_prefactor": 12.9}, {"step": "Mo(CO)3* → Mo(CO)2* + CO*", "rev-vdW-DF2": [0.35, 0.42, 8.8, 9.6, 10.2], "r²SCAN+rVV10": [0.37, 0.45, 8.4, 9.3, 9.9], "optB88-vdW": [0.32, 0.38, 9.2, 9.9, 10.4], "RPBE": [0.21, 0.29, 10.2, 10.7, 11.1], "bonds_at_the_saddle": "Mo–C 2.82 Å", "log10_prefactor": 13.3}, {"step": "Mo(CO)2* → Mo(CO)* + CO*", "rev-vdW-DF2": [0.5, 0.5, 8.6, 9.3, 9.9], "r²SCAN+rVV10": [0.55, 0.55, 8.2, 9.3, 9.9], "optB88-vdW": [0.44, 0.44, 9.0, 9.7, 10.2], "RPBE": [0.39, 0.39, 8.8, 9.6, 10.1], "bonds_at_the_saddle": "Mo–C 3.05 Å", "log10_prefactor": 13.7}, {"step": "Mo(CO)* → Mo* + CO*", "rev-vdW-DF2": [0.2, 0.2, 11.1, 11.5, 11.8], "r²SCAN+rVV10": [0.17, 0.2, 10.9, 11.4, 11.7], "optB88-vdW": [0.16, 0.16, 11.9, 12.1, 12.3], "RPBE": [0.12, 0.12, 12.6, 12.9, 13.1], "bonds_at_the_saddle": "Mo–C 2.77 Å", "log10_prefactor": 13.3}, {"step": "CO* → CO(g)", "times": "6", "rev-vdW-DF2": [1.97, 1.97, -4.7, -1.1, 1.4], "r²SCAN+rVV10": [2.17, 2.17, -6.7, -2.8, -0.1], "optB88-vdW": [1.91, 1.91, -4.0, -0.5, 1.8], "RPBE": [1.45, 1.45, 0.9, 3.5, 5.3], "log10_prefactor": 16.2}, {"step": "Mo* → Mo(s)", "reaction_energy_eV": {"rev-vdW-DF2": -1.12, "r²SCAN+rVV10": -1.18, "optB88-vdW": -1.03, "RPBE": -0.99}}]}]}, "competing_reactions": {"fastest_steps_of_each_reactant_and_ligand": {"Mo(CO)6*": [{"step": "Mo(CO)6* → Mo(CO)5* + CO*", "values": "as above"}, {"step": "Mo(CO)6* → Mo(CO)6(g)", "rev-vdW-DF2": [4.69, 4.69, -30.9, -22.1, -16.0], "r²SCAN+rVV10": [5.26, 5.26, -37.0, -27.2, -20.3], "optB88-vdW": [4.4, 4.4, -27.9, -19.6, -13.8], "RPBE": [2.05, 2.05, -2.9, 1.0, 3.8], "log10_prefactor": 19.1}], "HCOOH*": [{"step": "HCOOH* → HCO* + OH*", "rev-vdW-DF2": [-1.5, 0.25, 11.0, 11.5, 11.7], "r²SCAN+rVV10": [-1.63, 0.28, 10.7, 11.2, 11.5], "optB88-vdW": [-1.49, 0.22, 11.3, 11.7, 12.0], "RPBE": [-1.39, 0.21, 11.4, 11.8, 12.0], "bonds_at_the_saddle": "C–O 1.89 Å", "log10_prefactor": 13.7}, {"step": "HCOOH* → COOH* + H*", "rev-vdW-DF2": [-0.42, 0.42, 10.2, 10.8, 11.2], "r²SCAN+rVV10": [-0.53, 0.41, 10.3, 10.9, 11.3], "optB88-vdW": [-0.34, 0.49, 9.4, 10.1, 10.7], "RPBE": [-0.51, 0.29, 11.6, 12.0, 12.2], "bonds_at_the_saddle": "C–H 1.40 Å", "log10_prefactor": 14.5}, {"step": "HCOOH* → CHOH* + O*", "rev-vdW-DF2": [-1.13, 0.38, 9.3, 10.0, 10.5], "r²SCAN+rVV10": [-1.21, 0.4, 9.1, 9.8, 10.3], "optB88-vdW": [-1.1, 0.36, 9.5, 10.1, 10.6], "RPBE": [-1.12, 0.39, 9.2, 9.9, 10.4], "bonds_at_the_saddle": "O–C 1.92 Å", "log10_prefactor": 13.3}, {"step": "HCOOH* → HCOOH(g)", "rev-vdW-DF2": [1.69, 1.69, 0.1, 3.2, 5.3], "r²SCAN+rVV10": [1.93, 1.93, -2.5, 1.0, 3.5], "optB88-vdW": [1.72, 1.72, -0.2, 2.9, 5.0], "RPBE": [0.67, 0.67, 11.0, 12.1, 12.9], "log10_prefactor": 18.0}], "CO*": [{"step": "CO* → C* + O*", "rev-vdW-DF2": [-1.73, 0.83, 3.9, 5.4, 6.4], "r²SCAN+rVV10": [-1.88, 0.9, 3.1, 4.7, 5.8], "optB88-vdW": [-1.71, 0.82, 4.0, 5.4, 6.4], "RPBE": [-1.4, 1.03, 1.8, 3.6, 4.9], "bonds_at_the_saddle": "C–O 1.88 Å", "log10_prefactor": 12.7}, {"step": "CO* → CO(g)", "values": "as above"}]}, "the_precursor_alone": {"about": "One dose and purge of the precursor on the clean face at 400 °C, in rev-vdW-DF2's simulation.", "gases_given_off_less_taken_up_per_nm2": {"CO(g)": 100000, "Mo(CO)6(g)": -17000, "CO2(g)": 0.017}, "left_on_each_nm2": {"O*": 7.1, "C2*": 3.3, "C*": 0.6}, "one_of_its_routes": "Mo(CO)6(g) → Mo(s) + 6 CO(g)", "steps": [{"step": "Mo(CO)6(g) → Mo(CO)6*", "values": "as above"}, {"step": "Mo(CO)6* → Mo(CO)5* + CO*", "values": "as above"}, {"step": "Mo(CO)5* → Mo(CO)4* + CO*", "values": "as above"}, {"step": "Mo(CO)4* → Mo(CO)3* + CO*", "values": "as above"}, {"step": "Mo(CO)3* → Mo(CO)2* + CO*", "values": "as above"}, {"step": "Mo(CO)2* → Mo(CO)* + CO*", "values": "as above"}, {"step": "Mo(CO)* → Mo* + CO*", "values": "as above"}, {"step": "CO* → CO(g)", "times": "6", "values": "as above"}, {"step": "Mo* → Mo(s)", "values": "as above"}]}, "by_thermodynamics": {"about": "Each reactant's most favourable overall reaction by itself or with the film, whatever its rate, among the calculated solids and this network's gases, by rev-vdW-DF2's free energy at 300 °C.", "Mo(CO)6": {"reaction": "14 Mo(s) + Mo(CO)6(g) → 6 Mo2C(s) + 3 MoO2(s)", "electronic energy, and free energy at 200, 300 and 400 °C with each gas at 1 bar, in eV": {"rev-vdW-DF2": [-12.88, -11.18, -10.78, -10.4], "r²SCAN+rVV10": [-13.41, -11.72, -11.31, -10.93], "optB88-vdW": [-13.02, -11.33, -10.93, -10.54], "RPBE": [-7.84, -6.15, -5.75, -5.36]}, "agreement": "The functionals agree on the sign at 300 °C, where they differ by up to 5.56 eV, or 57% of its mean size."}, "HCOOH": {"reaction": "3 Mo(s) + HCOOH(g) → Mo2C(s) + MoO2(s) + H2(g)", "electronic energy, and free energy at 200, 300 and 400 °C with each gas at 1 bar, in eV": {"rev-vdW-DF2": [-2.92, -2.76, -2.68, -2.61], "r²SCAN+rVV10": [-3.05, -2.89, -2.81, -2.74], "optB88-vdW": [-3.18, -3.03, -2.95, -2.87], "RPBE": [-1.71, -1.56, -1.48, -1.4]}, "agreement": "The functionals agree on the sign at 300 °C, where they differ by up to 1.47 eV, or 59% of its mean size."}}, "decomposition_in_the_gas": {"method": "Single points in Gaussian bases in our DFT code, on PBE0-D3(BJ) structures, for the single steps that a search with the learned potential OrbMol-v2 found likeliest. Saddles have transition-state theory's rates, and bonds that break without one a ceiling, from rejoining at every collision. The rates are for 10 Pa of the vapour in 100 Pa of N2, and are forward ones alone, so less is lost where the products rejoin. Surfaces, chains and routes of several steps aren't counted, and can be far faster. Against 5 measured rates of silanes' and aluminium alkyls' eliminations at high pressure, the rates were off by a mean factor of 18.1 in ωB97M-V, 19.8 in PBE0-D3(BJ) and 86.0 in r²SCAN-D4. As free-energy barriers, in ωB97M-V, 8 differences between them of over 0.2 eV (0.68 on average) were 29% off, and 100% had the right sign. So ωB97M-V missed our pass mark (tenfold, with differences under 50% off and 85% right in sign). No transition metal's rate was checked, nor the slowing at low pressure. These rates aren't in the simulation.", "Mo(CO)6": {"fastest_at_400_°C": "Mo(CO)6 → Mo(CO)5 + CO", "log10 of a ceiling on the calculated channels' forward rate per second at 200, 300 and 400 °C": {"ωB97M-V": [1.6, 4.4, 5.6], "PBE0-D3(BJ)": [0.0, 3.2, 5.1], "r²SCAN-D4": [0.0, 3.2, 5.1], "ωB97M(2)": [0.3, 3.5, 5.2], "CCSD(T)": [1.2, 4.1, 5.5]}}, "HCOOH": {"fastest_at_400_°C": "HCOOH → H2O + CO", "log10 of the calculated channels' forward rate per second at 200, 300 and 400 °C": {"ωB97M-V": [-18.4, -13.1, -9.4], "PBE0-D3(BJ)": [-18.0, -12.8, -9.1], "r²SCAN-D4": [-16.7, -11.7, -8.2], "ωB97M(2)": [-18.3, -13.0, -9.3], "CCSD(T)": [-18.4, -13.1, -9.3]}}}}, "simulated_growth": {"about": "Simulated every 25 °C. Growth is the metal's atoms a nm² in the last cycle, and counts from 0.15. It's unlimited, as in chemical vapour deposition, if it's over 30 or if a dose of the precursor by itself still deposits over a quarter as much after 200 to 1,900 s of it, on the shared steps, which lack any traps or routes that this cycle's add. That deposit may then still be changing, by tenfold or more. What one reactant deposits otherwise is named at about that share, and etching is a net loss of the metal. Such rates assume an endless supply of gas. Self-limited growth needn't be saturated, since the cycle may clear the residues that stop a reactant by itself. A window is where growth is self-limited, the metal's share of the deposit is within 9 at.% of the film's, the precursor doesn't go on depositing with its residues, and no foreign solid is named. One is named only if it's favoured at the end of every dose (in unlimited growth, of the precursor's), among the elements and the incomplete set of compounds, nearly all binary, that were calculated. The face also has to hold over one atom a nm² of each of its foreign elements, even if only in whole ligands, so a solid may be favoured within a window too. Of several, the one that gains most for each of its atoms is named, though another may be more stable. All four functionals put every checked deposition from a halide, a carbonyl or RuO4 too far uphill, by about half of its enthalpy's mean size, so a lack of growth, or etching, may be false even where they agree.", "doubt": "The precursor's carbon has no sink in the model's main runs, so any that stays shuts the face, and limits the growth by assumption. A lack of deposition by the precursor alone, or a window's upper end, is therefore no sign that it's stable. In the other limit, if its carbon can also become graphite with no barrier, which may be too easy, the precursor alone first goes on depositing at 125 °C in rev-vdW-DF2. Only bare C atoms and chains become graphite, so any other fragments can jam the face, and delay that by over 100 K. Near or below the simulated amounts of O*, DFT's layers rebuild the face or react, so their saturation is unsure, and a real face may go on reacting.", "rev-vdW-DF2": {"°C": [100, 150, 200, 250, 300, 350, 400], "Mo in a cycle": [0.041, 1.8, 53, 1200, 13000, 78000, 120000], "Mo from the precursor alone, with no sink for its carbon": [0.036, 1.8, 47, 840, 240, 1100, 2200], "the same if its residues can form solids": [0.04, 1.9, 55, 1000, 10000, 270, 140], "Mo from the precursor alone, if its residues can form solids, and its carbon graphite, with no barrier": [0.04, 1.9, 55, 1000, 10000, 270, 140], "C left in broken ligands by its first dose": [0, 0.16, 3.0, 4.6, 4.6, 4.5, 7.1], "at_100_°C_where_the_cycles_give_no_growth": {"left_on_each_nm2": {"O*": 14, "H*": 14, "Mo(CO)4*": 1.8, "C2*": 0.83}, "most_limiting_step": "CO* → CO(g), in the dose and purge of Mo(CO)6. Its barrier on the bare face is 1.97 eV. Made ten times faster both ways, it raises the growth a few cycles later from 0.041 to 0.19, the most of 11 tried that pile up no residue. Over the last 20 of 200 more cycles the mean growth is 0.19 with that haste, and 0.043 without."}}, "r²SCAN+rVV10": {"°C": [100, 150, 200, 250, 300, 350, 400], "Mo in a cycle": [0, 0.2, 5.0, 110, 1600, 13000, 62000], "Mo from the precursor alone, with no sink for its carbon": [0, 0.18, 5.0, 79, 850, 210, 1100], "the same if its residues can form solids": [0, 0.18, 5.0, 94, 1300, 9800, 1600], "Mo from the precursor alone, if its residues can form solids, and its carbon graphite, with no barrier": [0, 0.18, 5.0, 94, 1300, 9800, 1600], "C left in broken ligands by its first dose": [0, 0.096, 0.3, 2.7, 4.6, 4.5, 4.4], "at_125_°C_where_the_cycles_give_no_growth": {"left_on_each_nm2": {"O*": 14, "H*": 14, "Mo(CO)4*": 1.7, "C2*": 1.0}, "most_limiting_step": "CO* → CO(g), in the dose and purge of Mo(CO)6. Its barrier on the bare face is 2.17 eV. Made ten times faster both ways, it raises the growth a few cycles later from 0.025 to 0.14, the most of 11 tried that pile up no residue. Over the last 20 of 200 more cycles the mean growth is 0.14 with that haste, and 0.026 without."}}, "optB88-vdW": {"°C": [100, 150, 200, 250, 300, 350, 400], "Mo in a cycle": [0.18, 6.6, 190, 3300, 36000, 130000, 53000], "Mo from the precursor alone, with no sink for its carbon": [0.1, 6.4, 170, 2700, 240, 1300, 2600], "Mo from the precursor alone, if its residues can form solids, and its carbon graphite, with no barrier": [0.1, 6.8, 180, 3000, 100, 32, 11], "C left in broken ligands by its first dose": [0, 0.42, 4.6, 4.6, 4.5, 7.0, 7.1], "at_75_°C_where_the_cycles_give_no_growth": {"left_on_each_nm2": {"O*": 14, "H*": 14, "Mo(CO)4*": 1.8, "C2*": 1.1}, "most_limiting_step": "CO* → CO(g), in the dose and purge of Mo(CO)6. Its barrier on the bare face is 1.91 eV. Made ten times faster both ways, it raises the growth a few cycles later from 0.021 to 0.079, the most of 13 tried that pile up no residue. Over the last 20 of 200 more cycles the mean growth is 0.079 with that haste, and 0.021 without."}}, "RPBE": {"°C": [100, 150, 200, 250, 300, 350, 400], "Mo in a cycle": [110, 2200, 37000, 140000, 140000, 99000, 38000], "Mo from the precursor alone, with no sink for its carbon": [84, 1900, 130, 87, 83, 51, 91], "Mo from the precursor alone, if its residues can form solids, and its carbon graphite, with no barrier": [88, 1900, 140, 45, 22, 12, 7.6], "C left in broken ligands by its first dose": [0.14, 2.7, 2.3, 3.9, 3.9, 3.6, 3.5]}, "rev-vdW-DF2, if every adsorbate crowds every other": {"50 to 100 °C": "no growth of Mo, with solid C favoured", "125 °C": "no growth of Mo", "150 °C": "no growth of Mo, with solid MoO2 favoured", "175 to 250 °C": "no growth of Mo, with solid C favoured", "275 to 300 °C": "no growth of Mo, with solid C favoured; the precursor by itself deposits more if its residues can form Mo2C", "325 °C": "no growth of Mo, with solid C favoured", "350 to 375 °C": "unlimited growth, with solid C favoured", "400 °C": "unlimited growth", "425 to 650 °C": "no growth of Mo, with solid MoO2 favoured"}}, "one_simulated_cycle": {"about": "Cycle 100 of rev-vdW-DF2's simulation at 125 °C, on each nm². Only the largest amounts are given.", "doses": [{"dose": "Mo(CO)6", "gases_given_off_less_taken_up": {"CO(g)": 1.4, "H2(g)": 0.6, "Mo(CO)6(g)": -0.27}, "left_after_its_purge": {"O*": 14, "H*": 10, "C2*": 2.7, "Mo(CO)4*": 1.3, "C*": 0.12}}, {"dose": "HCOOH", "gases_given_off_less_taken_up": {"HCOOH(g)": -160000, "CO2(g)": 160000, "H2(g)": 160000, "CO(g)": 0.2, "H2O(g)": 0.018}, "left_after_its_purge": {"O*": 14, "H*": 12, "C2*": 2.7, "Mo(CO)4*": 1.3, "C*": 0.12}}]}, "simulated_window_up_to_400_°C": {"rev-vdW-DF2": "none", "r²SCAN+rVV10": "none", "optB88-vdW": "none", "RPBE": "none", "agreement": "No functional has one.", "rev-vdW-DF2, if every adsorbate crowds every other": "none"}}